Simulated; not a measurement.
{"formula": "CuTaO3", "space_group": "C2/m", "property": "band gap", "method": {"name": "HSE06, without phonons or spin–orbit coupling, but for the values that name the coupling", "program": "dft", "known_error": "In our tests on 25 oxides of early transition metals to which it gave 2 to 4 eV, HSE06 missed the measured gap, mostly an edge of absorption, by 0.4 eV on average, and was usually too wide."}, "notes": ["HSE06's band edges were sought on its k-mesh, at points where the ground state's bands lie at or near their edges, and where its own levels pointed to a narrower gap. So a place that symmetry doesn't fix is usually taken from those bands, and is only rough.", "The change that spin–orbit coupling makes to the gap is from HSE06 made self-consistent with it.", "Coordinates of k are in the reciprocal axes of the conventional cell.", "The remaining notes are on the crystal's structure and ground state.", "r²SCAN binds monovalent Cu in oxides too weakly against divalent Cu and the metal, by about 0.1 eV for each Cu atom in our test against measurement. So it makes Cu₂O unstable against CuO and Cu, though the real one is stable."], "caution": "The crystal's structure or ground state is in some doubt; see the notes after the results.", "structure": {"cell": {"a": 9.523, "b": 8.534, "c": 6.762, "beta": 90.21}, "sites": [["Cu", "4g", 0, 0.1542, 0], ["Cu", "4i", 0.2187, 0, 0.2034], ["Ta", "4h", 0, 0.2005, 0.5], ["Ta", "4i", 0.252, 0, 0.7294], ["O", "4i", 0.1287, 0, 0.4431], ["O", "4i", 0.3185, 0, 0.9793], ["O", "8j", 0.0958, 0.1631, 0.7588], ["O", "8j", 0.1312, 0.3386, 0.3915]], "relaxed_in": "r²SCAN", "starting_structure": "a calculated one from the Materials Project"}, "values": {"band_gap_eV": 2.88, "gap_type": "indirect", "valence_top_at": "Γ", "conduction_bottom_at": "near k = (0, 0.67, 0)", "least_direct_gap_eV": 2.93, "least_direct_gap_at": "near k = (0, 0.55, 0)", "band_gap_with_spin_orbit_eV": 2.85, "least_direct_gap_with_spin_orbit_eV": 2.89}, "measured": ["Measured on CuTaO3 (R-3c): band gap 2.23 eV (powder, diffuse reflectance)."], "ground_state": {"method": "r²SCAN", "program": "dft", "energy_above_hull_meV_per_atom": 42, "band_gap_eV": 1.79, "band_gap_with_spin_orbit_eV": 1.75, "magnetic_order": "none"}, "notes_on_the_results": {"notes": ["The remaining notes are on the crystal's structure and ground state.", "Learned potentials relaxed some other structures of this formula and put them higher, and DFT didn't calculate them, so one may still be lower."]}, "run_times": {"this_property": ["HSE06 single point with band energies, 2 runs (20 atoms): 16 s (18 k-points, bands at 3 k-points) and 42 s (45 k-points, bands at 4 k-points) on 16 vCPUs (AMD EPYC).", "HSE06+SOC single point with band energies (20 atoms, 18 k-points, bands at 3 k-points): 91 s on 32 vCPUs (AMD EPYC).", "Together these used 64 vCPU-minutes."]}}